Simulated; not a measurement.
{"material": "amorphous Si₅₈Al₃₂B₁₀ oxide", "family": "silicate glasses and oxynitrides", "design": {"base": "Si", "second": "Al", "second_percent": 32, "third": "B", "third_percent": 10, "fourth": null, "fourth_percent": 0, "nitrogen": 0}, "nominal_atomic_percent": {"Al": 11.47, "B": 3.58, "O": 64.16, "Si": 20.79}, "method": "One cell of this glass, which learned potentials quenched from the melt and DFT then relaxed. One cell's values scatter about the glass's. Springs kept the hot anions from pairing. So fast a quench leaves more disorder than a real glass has, and the composition may really crystallise or unmix. VASP then calculated the cells in r²SCAN+rVV10 at one k-point, without spin. A learned potential proposes how the ions follow a strain or a field, and directions in which it slides are pinned. That can leave one cell's modulus a fifth too high. The moduli are Voigt's averages, an upper bound. Neighbours are counted within 1.32 times the cation's usual distance to its three nearest anions, and their means are over the cations. The mean bond length averages each kind of bond's median. The formation energy is from the elements' crystals and molecules, with no correction. The electrons' responses are plain r²SCAN's. The spectrum is of independent electrons on a finer mesh, with the empty bands raised by HSE06's shift. Tauc's line is fitted where α is 30,000 to 200,000 per cm, and no gap is given where it ends well below the cells' lowest transitions. The index is at 633 nm, from ε∞ in a finite field, with that spectrum's dispersion.", "check_against_measurements": {"summary": "Against measurements on dense films and bulk glasses of oxides and oxynitrides, this method's mean error, and its root-mean-square error in a change, were: density 1% low and 5% (45 cases); Young's modulus 18% low and 21% (29 cases); index 1% high and 3% (34 cases); dielectric constant κ 3% low and 37% (76 cases); Tauc gap 13% low and 23% (31 cases, and 1 with no value). Over amorphous materials of all sorts, they were 1% high and 2% for 50 bond lengths, and 1% high and 13% for 53 coordination numbers. No formation energy or thermal conductivity was compared.", "properties": {"density": {"bar": "met", "least_change_taken_as_resolved": "12%"}, "Young's modulus": {"bar": "missed, with an error in a change of 21% (23% among films), against a bar of 11% and 64% for predicting no change", "least_change_taken_as_resolved": "26%"}, "refractive index": {"bar": "missed, with an error in a change of 4.1% among films, against a bar of 3.5% and 19% for predicting no change", "least_change_taken_as_resolved": "7%"}, "dielectric constant κ": {"bar": "missed, with an error in a change of 37% (45% among films), against a bar of 15% and 90% for predicting no change", "least_change_taken_as_resolved": "57%"}, "Tauc gap": {"bar": "missed, with an error in a change of 23%, against a bar of 9% and 39% for predicting no change", "least_change_taken_as_resolved": "26%"}, "mean bond length": {"bar": "missed, with an error in a change of 2.7% among films, against a bar of 2% and 22% for predicting no change", "least_change_taken_as_resolved": "4%"}, "mean coordination number": {"bar": "missed, with an error in a change of 13% (15% among films), against a bar of 10% and 69% for predicting no change", "least_change_taken_as_resolved": "17%"}}}, "atoms_in_the_cell": {"Al": 12, "B": 4, "O": 66, "Si": 21}, "density_g_per_cm3": 2.353, "youngs_modulus_gpa": 64.715, "mean_coordination": 4.0, "mean_bond_length_angstrom": 1.652, "formation_energy_ev_per_atom": -2.955, "bulk_modulus_gpa": 40.215, "shear_modulus_gpa": 26.268, "failures": [], "structure_from_the_learned_potential": {"cubic_cell_side_angstrom": 11.268, "positions_angstrom": {"Al": [[9.372, 0.008, 10.157], [8.757, 0.388, 1.466], [7.71, 0.058, 7.523], [1.39, 4.286, 7.438], [4.745, 8.766, 6.335], [1.228, 4.582, 0.948], [10.65, 4.973, 5.004], [9.359, 2.454, 8.288], [0.008, 6.701, 7.378], [3.755, 1.717, 3.706], [10.064, 10.753, 5.366], [0.056, 7.171, 0.378]], "B": [[7.057, 9.144, 9.361], [7.349, 8.434, 3.038], [2.986, 7.88, 4.167], [6.498, 10.954, 10.812]], "O": [[1.572, 10.632, 3.989], [4.363, 7.093, 6.715], [0.048, 5.352, 10.988], [9.804, 3.467, 4.711], [0.707, 8.254, 8.134], [7.58, 9.764, 8.286], [10.013, 1.06, 0.209], [6.187, 7.763, 2.911], [11.017, 7.985, 2.146], [5.907, 5.468, 4.201], [0.518, 0.65, 1.945], [1.657, 7.75, 3.946], [11.083, 1.038, 4.728], [6.033, 3.7, 6.137], [8.783, 0.843, 8.745], [10.171, 3.228, 9.623], [3.095, 0.853, 8.596], [0.341, 3.115, 1.112], [6.544, 0.755, 4.306], [10.356, 6.287, 6.035], [10.405, 10.033, 9.564], [1.287, 6.295, 1.55], [8.038, 3.404, 7.78], [3.312, 2.96, 9.982], [10.494, 10.033, 6.878], [3.409, 4.791, 8.049], [2.907, 4.281, 1.053], [8.561, 7.893, 2.796], [6.109, 9.5, 5.602], [2.329, 9.852, 9.234], [4.343, 1.161, 2.152], [0.625, 3.742, 5.895], [7.45, 7.872, 9.72], [5.556, 3.327, 8.632], [1.398, 2.803, 8.304], [9.042, 5.627, 9.581], [10.194, 9.631, 4.08], [3.862, 7.018, 3.654], [9.488, 10.078, 1.553], [3.864, 0.355, 4.847], [2.013, 1.995, 3.665], [3.403, 8.977, 4.991], [5.561, 0.617, 11.124], [11.266, 5.634, 3.56], [7.857, 11.134, 11.14], [4.37, 9.863, 7.603], [8.291, 10.915, 5.784], [1.261, 1.353, 10.6], [1.249, 8.048, 10.784], [7.339, 9.783, 3.38], [8.928, 1.122, 3.088], [10.241, 1.867, 6.901], [6.155, 9.814, 10.168], [5.06, 5.703, 1.688], [6.993, 1.436, 1.766], [0.118, 5.235, 8.426], [9.764, 7.628, 11.022], [2.125, 10.624, 6.624], [4.502, 3.223, 4.073], [5.344, 3.203, 0.787], [1.773, 6.074, 6.841], [7.149, 3.225, 3.761], [6.533, 1.283, 7.255], [2.952, 7.242, 8.924], [4.621, 5.094, 10.438], [9.696, 7.775, 8.306]], "Si": [[9.781, 9.003, 2.673], [0.991, 0.806, 3.475], [10.427, 4.785, 9.714], [2.728, 10.563, 5.118], [3.224, 6.389, 7.579], [0.279, 1.605, 0.625], [7.457, 1.718, 3.35], [1.87, 8.342, 9.386], [4.294, 4.026, 9.272], [6.568, 2.893, 7.429], [4.437, 4.56, 0.72], [10.767, 2.515, 5.56], [5.451, 1.632, 1.131], [8.936, 7.238, 9.721], [5.865, 3.878, 4.558], [3.037, 10.637, 8.006], [6.983, 10.533, 4.777], [10.547, 9.215, 8.216], [2.2, 1.945, 9.387], [5.286, 6.441, 3.091], [0.718, 6.886, 2.953]]}}, "structure_relaxed_by_dft": {"cubic_cell_side_angstrom": 11.241, "positions_angstrom": {"Al": [[9.346, 0.004, 10.141], [8.709, 0.399, 1.455], [7.695, 0.046, 7.498], [1.399, 4.279, 7.415], [4.76, 8.743, 6.316], [1.226, 4.576, 0.961], [10.607, 4.955, 4.992], [9.348, 2.428, 8.267], [0.003, 6.683, 7.36], [3.746, 1.726, 3.706], [10.047, 10.732, 5.358], [0.045, 7.144, 0.382]], "B": [[7.021, 9.099, 9.315], [7.317, 8.439, 3.034], [2.975, 7.869, 4.164], [6.463, 10.92, 10.767]], "O": [[1.59, 10.601, 3.971], [4.368, 7.072, 6.683], [0.053, 5.33, 10.97], [9.761, 3.445, 4.699], [0.714, 8.233, 8.106], [7.559, 9.724, 8.247], [9.974, 1.066, 0.21], [6.153, 7.773, 2.916], [10.982, 7.964, 2.141], [5.896, 5.484, 4.22], [0.529, 0.632, 1.929], [1.645, 7.744, 3.948], [11.064, 1.025, 4.708], [6.018, 3.681, 6.121], [8.764, 0.824, 8.721], [10.166, 3.201, 9.594], [3.107, 0.857, 8.577], [0.338, 3.107, 1.125], [6.527, 0.794, 4.301], [10.306, 6.255, 6.034], [10.393, 10.013, 9.554], [1.292, 6.286, 1.552], [8.026, 3.374, 7.755], [3.297, 2.959, 9.969], [10.474, 10.003, 6.862], [3.399, 4.78, 8.032], [2.904, 4.272, 1.061], [8.532, 7.89, 2.803], [6.108, 9.498, 5.588], [2.329, 9.833, 9.225], [4.333, 1.152, 2.164], [0.615, 3.733, 5.876], [7.407, 7.821, 9.671], [5.545, 3.313, 8.619], [1.397, 2.792, 8.271], [9.015, 5.587, 9.558], [10.183, 9.612, 4.074], [3.839, 6.992, 3.655], [9.458, 10.069, 1.547], [3.862, 0.376, 4.854], [2.006, 1.997, 3.66], [3.41, 8.962, 4.983], [5.526, 0.61, 11.092], [0.005, 5.609, 3.557], [7.824, 11.101, 11.097], [4.366, 9.83, 7.584], [8.281, 10.915, 5.761], [1.252, 1.344, 10.569], [1.234, 8.011, 10.75], [7.31, 9.798, 3.355], [8.916, 1.139, 3.076], [10.221, 1.837, 6.878], [6.12, 9.78, 10.12], [5.069, 5.687, 1.699], [6.975, 1.421, 1.759], [0.133, 5.226, 8.412], [9.723, 7.594, 11.003], [2.118, 10.6, 6.616], [4.488, 3.238, 4.054], [5.339, 3.192, 0.787], [1.77, 6.063, 6.815], [7.125, 3.253, 3.723], [6.503, 1.258, 7.245], [2.962, 7.232, 8.891], [4.624, 5.085, 10.419], [9.682, 7.744, 8.298]], "Si": [[9.759, 8.993, 2.665], [0.996, 0.797, 3.458], [10.41, 4.763, 9.693], [2.734, 10.541, 5.114], [3.224, 6.374, 7.547], [0.269, 1.6, 0.622], [7.447, 1.741, 3.337], [1.87, 8.319, 9.362], [4.285, 4.016, 9.256], [6.549, 2.87, 7.413], [4.435, 4.553, 0.729], [10.742, 2.498, 5.539], [5.431, 1.62, 1.127], [8.898, 7.2, 9.7], [5.852, 3.89, 4.545], [3.04, 10.612, 7.994], [6.968, 10.54, 4.759], [10.523, 9.19, 8.205], [2.194, 1.94, 9.361], [5.27, 6.442, 3.098], [0.714, 6.873, 2.952]]}}, "run_times": ["melt and quench on the learned potential PET-MAD-S 1.6 (with VASP's single points, to correct its pressure), 5 runs (98 to 103 atoms): 6,030 to 6,583 s each on 4 vCPUs (AMD EPYC).", "r²SCAN+rVV10 relaxation in VASP, 6 runs (98 to 103 atoms): 253 to 822 s each on 16 vCPUs (AMD EPYC).", "r²SCAN response to a field in VASP, 4 runs (98 to 103 atoms): 1,237 to 1,717 s each on 16 vCPUs (AMD EPYC).", "r²SCAN+rVV10 force constants in VASP, 4 runs (98 to 103 atoms): 486 to 908 s each on 16 vCPUs (AMD EPYC).", "r²SCAN+rVV10 elastic constants in VASP, 6 runs (98 to 103 atoms): 692 to 1,243 s each on 16 vCPUs (AMD EPYC).", "HSE06 levels in VASP, 4 runs (98 to 103 atoms): 130 to 154 s each on 16 vCPUs (AMD EPYC).", "r²SCAN optical spectrum in VASP, 4 runs (98 to 103 atoms): 426 to 806 s each on 16 vCPUs (AMD EPYC, Intel Xeon).", "melt and quench on the learned potential PET-MAD-S 1.6 (98 atoms): 6,673 s on 4 vCPUs (AMD EPYC).", "r²SCAN response to a field in VASP (again, by damped steps, as the Born charges had missed their sum rule) (98 atoms): 2,227 s on 16 vCPUs (AMD EPYC)."]}